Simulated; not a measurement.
{"formula": "TiMoN2", "space_group": "P4/mmm", "property": "shifts of the vibrations at Γ with pressure", "method": {"name": "harmonic modes at Γ, from force constants by displacements in r²SCAN, in cells with 2% less and more volume, with the shape and atoms relaxed, in the same magnetic order", "program": "The DFT code, with our own scripts for the modes and their slopes", "known_error": "In our only test on a metal, Sb, the slope was nearly twice the measured one, while in 14 insulators without moments, half of 62 measured slopes, all under 10 cm⁻¹ per GPa, were met within 0.4."}, "notes": ["A Grüneisen parameter is −d ln ν/d ln V, and a slope is that times the frequency over the bulk modulus, both at zero pressure and 0 K.", "A line whose frequency is imaginary or zero is given no shift.", "A negative frequency is an imaginary one.", "The k-points can move a metal's low modes far: in our tests a denser mesh raised one by half in one metal, and made a large imaginary one real in another."], "caution": "Some of these results are doubtful; see the notes after them.", "values": {"highest_mode_slope_cm-1_per_GPa": null, "highest_mode_gruneisen_parameter": null, "least_gruneisen_parameter_of_modes_from_50_cm-1": null, "modes": [{"frequency_cm-1": -184, "symmetry": "A2u", "allowed_in": "infrared", "gruneisen_parameter": null, "slope_cm-1_per_GPa": null, "kinetic_energy_and_motion": "Ti 51%, Mo 33%, N 16%"}, {"frequency_cm-1": -44, "symmetry": "Eu", "allowed_in": "infrared", "gruneisen_parameter": null, "slope_cm-1_per_GPa": null, "kinetic_energy_and_motion": "Ti 48%, Mo 36%, N 15%"}, {"frequency_cm-1": 328, "symmetry": "A2u", "allowed_in": "infrared", "gruneisen_parameter": null, "slope_cm-1_per_GPa": null, "kinetic_energy_and_motion": "N 79%, Ti 20%; stretches Ti–N"}, {"frequency_cm-1": 383, "symmetry": "Eu", "allowed_in": "infrared", "gruneisen_parameter": null, "slope_cm-1_per_GPa": null, "kinetic_energy_and_motion": "N 80%, Ti 16%; stretches Mo–N and Ti–N"}, {"frequency_cm-1": 460, "symmetry": "Eu", "allowed_in": "infrared", "gruneisen_parameter": null, "slope_cm-1_per_GPa": null, "kinetic_energy_and_motion": "N 89%; stretches Ti–N and Mo–N"}, {"frequency_cm-1": 524, "symmetry": "A2u", "allowed_in": "infrared", "gruneisen_parameter": null, "slope_cm-1_per_GPa": null, "kinetic_energy_and_motion": "N 88%; stretches Mo–N"}], "bulk_modulus_GPa": 290, "percent_change_of_axes_for_1_percent_of_volume": {"a": 0.34, "c": 0.32}}, "structure": {"cell": {"a": 3.03, "c": 4.3}, "sites": [["Ti", "1a", 0, 0, 0], ["Mo", "1d", 0.5, 0.5, 0.5], ["N", "1b", 0, 0, 0.5], ["N", "1c", 0.5, 0.5, 0]], "relaxed_in": "r²SCAN", "starting_structure": "an ordered model of a disordered alloy, made by putting other elements into a structure from the Materials Project or the Crystallography Open Database and relaxing it with the learned potential PET-OMat"}, "ground_state": {"method": "r²SCAN", "program": "dft", "energy_above_hull_meV_per_atom": 195, "magnetic_order": "antiferromagnetic"}, "notes_on_the_results": {"notes": ["If it's really a metal, free electrons largely hide the infrared lines.", "An imaginary frequency means that in r²SCAN the crystal would distort along that vibration. Moving the atoms along the vibration at 184i cm⁻¹ would lower the space group to P4mm.", "No shift counts as a value, since the structure is unstable as calculated.", "Its harmonic spectrum, by frozen waves, has a mode of 272i cm⁻¹ at M, so the crystal may distort at 0 K, and all of this is for the undistorted structure. r²SCAN can invent an imaginary mode in a magnetic metal: in our test it gave a stable ferromagnet (hcp Co) a large one, in two programs. But 11% of the modes in its spectrum are imaginary, against 1% in that test.", "The remaining notes are on the crystal's structure and ground state.", "Only some starts reach its moments, and DFT often gives such a metal moments that the real one lacks, so this one's may not be real."]}, "run_times": {"this_property": ["r²SCAN relaxation in a fixed cell, 7 runs (8 atoms, 1,024 k-points, spin-polarised, 1 step): 7 to 10 s each on 16 vCPUs (AMD EPYC), summing to 61 s.", "r²SCAN finite-difference Γ-point phonons with their ground state, 3 runs (8 atoms, 1,024 k-points, spin-polarised): 2.8 to 3.5 min each on 16 vCPUs (AMD EPYC), summing to 9.1 min.", "Together these used 2.7 vCPU-hours."]}}